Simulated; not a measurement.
{"formula": "HgZrSe2", "space_group": "R-3m", "property": "Bader charges", "method": {"name": "r²SCAN+rVV10, with Bader's analysis of the density", "program": "our DFT code", "known_error": "In our tests on over 100 crystals, our DFT code's and VASP's mean charges of an element differed by 0.01 e in the median, and by about 0.3 e at most, in perchlorates, where our DFT code's match a calculation with all the electrons."}, "notes": ["A Bader charge is not an oxidation state: in a salt it's usually smaller, and in an alloy it also counts how the atoms share the space.", "Our own script averages the atoms' charges, and gives any maximum of the density on a bond between two like atoms of a non-metal or metalloid to those atoms.", "The values leave out spin–orbit coupling."], "caution": "The crystal's structure or ground state is in some doubt; see the notes after the results.", "structure": {"cell": {"a": 3.749, "c": 26.48}, "sites": [["Hg", "3a", 0, 0, 0], ["Zr", "3b", 0, 0, 0.5], ["Se", "6c", 0, 0, 0.2268]], "relaxed_in": "r²SCAN+rVV10", "starting_structure": "a calculated one from the Alexandria database"}, "values": {"mean_charges_e": {"Hg": 0.05, "Zr": 2.0, "Se": -1.02}, "mean_basin_volumes_Å3": {"Hg": 34.3, "Zr": 13.2, "Se": 29.9}}, "ground_state": {"method": "r²SCAN+rVV10", "program": "our DFT code", "energy_above_hull_meV_per_atom": 42, "magnetic_order": "none"}, "notes_on_the_results": {"notes": ["The remaining notes are on the crystal's structure and ground state.", "The crystal's strongest bonds, judged by their lengths, formed layers before its relaxation, and now form a three-dimensional network.", "In r²SCAN+rVV10, a gap as narrow as this crystal's is often half the real one, or less."]}, "run_times": {"this_property": ["Our DFT code, r²SCAN+rVV10 single point with Bader charges (4 atoms, 432 k-points): 6 s on 4 vCPUs (AMD EPYC)."]}}